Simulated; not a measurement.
{"formula": "Cu3(AsO4)2", "space_group": "P2_1/c", "property": "a calculation that gave no result", "of": {"calculation": "magnetocrystalline anisotropy", "settings": {"functional": "r2SCAN", "self-consistent": false}}, "method": {"name": "magnetocrystalline anisotropy, for the crystal as relaxed in r²SCAN+U (U = 3 eV on Cu)", "program": "dft"}, "notes": ["The remaining notes are on the crystal's structure and ground state.", "In our tests on ten oxides and oxychlorides of divalent Cu, the gap in r²SCAN with a U missed measured ones by 0.4 eV on average, and was from 1.0 too narrow to 0.4 too wide.", "r²SCAN+U can choose the wrong magnetic order, or give one to a crystal that really has none."], "caution": "The crystal's structure or ground state is in some doubt; see the notes after the results.", "structure": {"cell": {"a": 6.314, "b": 8.663, "c": 11.347, "beta": 92.62}, "sites": [["Cu", "4e", 0.0911, 0.1917, 0.069], ["Cu", "4e", 0.24, 0.6596, 0.6325], ["Cu", "4e", 0.3814, 0.0271, 0.6202], ["As", "4e", 0.1043, 0.0627, 0.3494], ["As", "4e", 0.4162, 0.6162, 0.3676], ["O", "4e", 0.0433, 0.2448, 0.3942], ["O", "4e", 0.0837, 0.0673, 0.6181], ["O", "4e", 0.13, 0.0518, 0.2018], ["O", "4e", 0.205, 0.6356, 0.4541], ["O", "4e", 0.3293, 0.5015, 0.9179], ["O", "4e", 0.3428, 0.657, 0.2244], ["O", "4e", 0.3939, 0.2423, 0.0825], ["O", "4e", 0.484, 0.0702, 0.8669]], "relaxed_in": "r²SCAN+U (U = 3 eV on Cu)", "starting_structure": "a measured one from the Crystallography Open Database"}, "ground_state": {"method": "r²SCAN+U", "program": "dft", "energy_above_hull_meV_per_atom": 0, "magnetic_order": "antiferromagnetic"}, "notes_on_the_results": {"notes": ["The anisotropy is not settled, since second variation couldn't be solved, and self-consistent runs alone aren't made for an order of so low a symmetry. The finest k-mesh has 12 points, with a smearing of 0.05 eV.", "The remaining notes are on the crystal's structure and ground state.", "In rougher runs, whose k-points may differ, another magnetic order lies only 2.9 meV per Cu above the one that is given, and has a gap in r²SCAN+U that is about 0.3 eV narrower."]}, "run_times": {"this_calculation": ["r²SCAN single point with force-theorem magnetic anisotropy, stopped by an error (104 atoms, 12 k-points, spin-polarised): 13 min on 16 vCPUs (Intel Xeon).", "r²SCAN single point (104 atoms, 12 k-points, spin-polarised): 5.3 min on 16 vCPUs (Intel Xeon).", "pymatgen, Ewald sums of magnetic dipoles: 2 s on 4 vCPUs (AMD EPYC).", "Together these used 5.0 vCPU-hours."]}}